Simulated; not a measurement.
{"formula": "Cs2Pt3S4", "space_group": "Fmmm", "property": "Seebeck coefficient against doping and temperature", "of": {"carriers": "holes"}, "method": {"name": "Boltzmann equation at a constant relaxation time, on r²SCAN's bands with spin–orbit coupling and without rVV10", "program": "The DFT code and BoltzTraP2 26.3.1", "known_error": "In our only tests with gaps over 1 eV in r²SCAN, on three oxides and TiCoSb, whose gaps reach 2.2 eV, it fell short of all 14 measured coefficients, typically by a third."}, "notes": ["BoltzTraP2 interpolated the bands from 215 k-points that symmetry leaves distinct, and misses further points near the edges by about 3 meV.", "Each mass is that of one parabolic band with as many holes and the same conductivity or Seebeck coefficient.", "The values without an axis are for grains of all orientations side by side.", "While one sign of carrier conducts, the coefficient depends on how the relaxation time changes with energy, and not on its length. The second set of values has scattering in proportion to the density of states, which in doped crystals missed measurements by more, nearly always falling short, and sometimes had the wrong sign.", "The highest power factor is sought among the dopings of 10¹⁷ to 10²¹ per cm³ that give the coefficient the carriers' own sign, and leave the Fermi level within 0.5 eV of the gap.", "Doping only moves the Fermi level in the static crystal's bands, which is crude at 10²¹ per cm³. Phonon drag and polarons are left out, and whether the crystal can be so doped or so heated isn't calculated.", "The remaining notes are on the crystal's structure and ground state.", "The gap in r²SCAN+rVV10 is typically 20 to 30% too narrow, by our tests."], "caution": "Some of these results are doubtful; see the notes after them.", "values": {"net_doping_per_cm3": [1e+18, 1e+19, 1e+20, 1e+21], "seebeck_coefficient_microvolt_per_K": {"300 K": [616, 420, 239, 87], "600 K": [722, 524, 327, 139], "900 K": [765, 568, 370, 174]}, "seebeck_coefficient_with_scattering_by_density_of_states_microvolt_per_K": {"300 K": [496, 300, 120, 16], "600 K": [629, 431, 236, 63], "900 K": [696, 498, 301, 112]}, "seebeck_coefficient_by_axis_microvolt_per_K": {"a": {"300 K": [652, 455, 269, 102], "600 K": [743, 545, 348, 155], "900 K": [779, 582, 384, 186]}, "b": {"300 K": [615, 419, 236, 77], "600 K": [714, 516, 319, 129], "900 K": [759, 561, 363, 168]}, "c": {"300 K": [587, 391, 211, 86], "600 K": [709, 511, 316, 134], "900 K": [755, 557, 359, 163]}}, "conductivity_over_relaxation_time_1e18_per_ohm_m_s": {"300 K": [0.014, 0.14, 1.3, 8.5], "600 K": [0.0072, 0.071, 0.69, 5.4], "900 K": [0.0044, 0.043, 0.43, 3.6]}, "conductivity_over_relaxation_time_by_axis_1e18_per_ohm_m_s": {"a": {"300 K": [0.01, 0.1, 1.0, 8.6], "600 K": [0.0068, 0.068, 0.67, 5.6], "900 K": [0.0045, 0.045, 0.44, 3.9]}, "b": {"300 K": [0.019, 0.19, 1.7, 12], "600 K": [0.0095, 0.095, 0.92, 6.9], "900 K": [0.0056, 0.056, 0.55, 4.5]}, "c": {"300 K": [0.012, 0.12, 0.99, 5.5], "600 K": [0.0051, 0.051, 0.49, 3.6], "900 K": [0.003, 0.03, 0.29, 2.4]}}, "undoped_seebeck_coefficient_microvolt_per_K": {"900 K": -458}, "undoped_seebeck_coefficient_with_scattering_by_density_of_states_microvolt_per_K": {"900 K": -159}, "undoped_seebeck_coefficient_by_axis_microvolt_per_K": {"a": {"900 K": -641}, "b": {"900 K": -322}, "c": {"900 K": -233}}, "undoped_conductivity_over_relaxation_time_1e18_per_ohm_m_s": {"900 K": 0.0002}, "undoped_conductivity_over_relaxation_time_by_axis_1e18_per_ohm_m_s": {"a": {"900 K": 0.00029}, "b": {"900 K": 0.00022}, "c": {"900 K": 0.00011}}, "undoped_carriers_of_each_sign_per_cm3": {"900 K": 1.4e+16}, "fermi_level_below_the_valence_band_top_eV": {"300 K": [-0.11, -0.05, 0.01, 0.1], "600 K": [-0.32, -0.2, -0.08, 0.06], "900 K": [-0.55, -0.37, -0.19, 0.0]}, "conductivity_mass_in_electron_masses": {"300 K": [2.0, 2.1, 2.2, 3.3], "600 K": [3.9, 3.9, 4.1, 5.2], "900 K": [6.5, 6.5, 6.6, 7.9]}, "seebeck_mass_in_electron_masses": {"300 K": [2.6, 2.6, 2.9, 3.1], "600 K": [2.9, 2.9, 2.9, 2.7], "900 K": [2.8, 2.7, 2.7, 2.5]}, "highest_power_factor_over_relaxation_time_1e10_W_per_m_K2_s": {"300 K": 9.1, "600 K": 12, "900 K": 11}, "doping_at_that_power_factor_per_cm3": {"300 K": 4e+20, "600 K": 5e+20, "900 K": 8e+20}, "seebeck_coefficient_at_that_power_factor_microvolt_per_K": {"300 K": 154, "600 K": 188, "900 K": 196}, "gap_of_these_bands_eV": 1.78}, "structure": {"cell": {"a": 6.414, "b": 10.937, "c": 13.447}, "sites": [["Cs", "8i", 0, 0, 0.3444], ["Pt", "4a", 0, 0, 0], ["Pt", "8e", 0.25, 0.25, 0], ["S", "16m", 0, 0.168, 0.1098]], "relaxed_in": "r²SCAN+rVV10", "starting_structure": "a measured one from the Crystallography Open Database"}, "ground_state": {"method": "r²SCAN+rVV10", "program": "dft", "energy_above_hull_meV_per_atom": 0, "magnetic_order": "none"}, "notes_on_the_results": {"notes": ["The bands have a gap of 1.78 eV, against a gap of 1.81 eV without spin–orbit coupling.", "Within 0.3 eV of their top, the valence bands have maxima at the zone-boundary point k = (0, 1, 1) (one valley), at Γ (one valley, 0.06 eV lower), at a point near k = (0.31, 0.39, 0.33) (4 valleys, 0.27 eV lower) and at Γ (one valley, 0.27 eV lower). Here k is in the reciprocal axes of the conventional cell. Valleys with a barrier of under 15 meV between them count as one.", "The undoped values hang on the gap, and the coefficient above all on the assumption that electrons and holes have the same relaxation time. At 900 K they hold only for a perfect crystal, since a real one's defects can outnumber so few carriers. At 900 K the coefficient can be tens of μV/K off, since the sums count no state over 18 kT from the Fermi level. At 300 and 600 K the gap is too wide for the sums to give them.", "The remaining notes are on the crystal's structure and ground state.", "Learned potentials relaxed some other structures of this formula and put them higher, and DFT didn't calculate them, so one may still be lower."]}, "run_times": {"this_property": ["r²SCAN single point, 2 runs (9 atoms): 10 s (45 k-points) and 19 s (192 k-points) on 4 vCPUs.", "r²SCAN single point with band energies, 3 runs (9 atoms, 45 k-points): from 10 s (bands at 50 k-points) to 24 s (bands at 73 k-points) on 4 vCPUs, summing to 46 s.", "r²SCAN+SOC single point with band energies, 3 runs (9 atoms, 45 k-points): from 13 s (bands at 42 k-points) to 28 s (bands at 169 k-points) on 16 vCPUs (AMD EPYC), summing to 54 s.", "BoltzTraP2, band interpolation and Boltzmann transport (9 atoms, 7 bands, 215 irreducible k-points): 4 s on 4 vCPUs (Intel Xeon).", "BoltzTraP2, band interpolation and search for valleys (9 atoms, 7 bands, 215 irreducible k-points): 2 s on 4 vCPUs (Intel Xeon).", "Together these used 20 vCPU-minutes."]}}